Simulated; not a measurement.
{"formula": "Sr2PtCu", "space_group": "R3m", "property": "electric field gradients and quadrupole couplings", "method": {"name": "r²SCAN+rVV10", "program": "dft", "known_error": "These runs use's own PAW data, which differ from the ground state's."}, "notes": ["The gradients are for atoms at rest. Vzz is the tensor's principal value of largest size. A coupling is the size of eQVzz/h, for the isotope's tabulated quadrupole moment Q (Stone, IAEA, INDC(NDS)-0833, 2021). A site's number counts its element's sites in the structure's order.", "Spin–orbit coupling is left out, which can move the gradients at and beside Pt. In our tests it moved some heavy elements' by next to nothing, and Bi's in Bi₂Se₃ by over half.", "We haven't compared a gradient at Pt with measurement, so the known error doesn't cover it."], "caution": "Some of these results are doubtful; see the notes after them.", "values": {"sites": {"Sr1": {"Vzz_1e21_V_per_m2": -1.38, "asymmetry": 0.0, "isotope": "87Sr", "quadrupole_coupling_size_MHz": 10.2, "highest_NQR_line_MHz": 1.7}, "Sr2": {"Vzz_1e21_V_per_m2": -1.36, "asymmetry": 0.0, "isotope": "87Sr", "quadrupole_coupling_size_MHz": 10.0, "highest_NQR_line_MHz": 1.67}, "Pt": {"Vzz_1e21_V_per_m2": 19.5, "asymmetry": 0.0, "Vzz_axis": "along c"}, "Cu": {"Vzz_1e21_V_per_m2": 6.42, "asymmetry": 0.0, "isotope": "63Cu", "quadrupole_coupling_size_MHz": 34.1, "highest_NQR_line_MHz": 17.1}}}, "structure": {"cell": {"a": 4.34, "c": 23.147}, "sites": [["Sr", "3a", 0, 0, 0], ["Sr", "3a", 0, 0, 0.1671], ["Pt", "3a", 0, 0, 0.4166], ["Cu", "3a", 0, 0, 0.7504]], "relaxed_in": "r²SCAN+rVV10", "starting_structure": "a calculated one from the Alexandria database"}, "ground_state": {"method": "r²SCAN+rVV10", "program": "dft", "energy_above_hull_meV_per_atom": 36, "magnetic_order": "none"}, "notes_on_the_results": {"notes": ["By Löwdin's projections in the DFT code, Pt's d orbitals hold 9.23 electrons, and dxy + dx²−y² − (dxz + dyz)/2 − dz² is −0.04, with z along the axis of Vzz. These counts move charge from anions to cations, so they compare only between sites with like neighbours, and to about 0.03 electron. A positive imbalance makes Vzz more positive, but uneven p orbitals, which aren't counted, often outweigh it.", "The gradient at Pt is what is left of large parts that cancel.", "At Sr1, Sr2 and Cu, a coarser mesh of k-points may change the gradient by up to a quarter, or by 0.04 × 10²¹ V/m² where it is small.", "The remaining notes are on the crystal's structure and ground state.", "Another structure of this formula, one from OQMD in space group P2_1/m, lies 30 meV per atom below the crystal."]}, "run_times": {"this_property": ["r²SCAN+rVV10 single point with electric field gradients (4 atoms, 8,788 k-points): 2.1 min on 4 vCPUs (Intel Xeon).", "r²SCAN+rVV10 single point with electric field gradients on a coarser k-mesh as a check (4 atoms, 4,000 k-points): 45 s on 4 vCPUs (Intel Xeon).", "r²SCAN+rVV10 single point (4 atoms, 2,025 k-points): 25 s on 4 vCPUs (AMD EPYC).", "Together these used 13 vCPU-minutes."]}}